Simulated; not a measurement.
{"subject": "2H-MoTe₂ with Os on 4.17% of the Mo sites (5.4×10²⁰ cm⁻³)", "series": ["Dopants on 4.17% of the Mo sites of 2H-MoTe₂ (5.4×10²⁰ cm⁻³)", "Os on Mo in 2H-MoTe₂"], "host": {"name": "2H-MoTe₂", "space_group": "P6_3/mmc", "conventional_vectors_ang": {"a": [3.542, 0.0, 0.0], "b": [-1.771, 3.068, 0.0], "c": [0.0, 0.0, 14.181]}, "about": "Its lattice was relaxed beforehand in our DFT code, with r²SCAN+rVV10. It's the bulk layered crystal, and not a monolayer. Where the cell has several layers, only one holds a dopant.", "conduction_edge_at": "0.58 of the way from Γ to K", "valence_edge_at": "Γ"}, "cell": {"about": "One neutral dopant in a periodic cell with the undoped lattice, so the dopants form an ordered array, all of them substitutional, with no pairs, clusters or compensating defects. It doesn't show whether so much can be dissolved, or how much of it would be active in a real sample. In particular, one neutral dopant can't form a negative DX centre by taking another's electron.", "formula": "Mo23Te48Os", "nearest_dopants_apart_ang": 12.3, "vectors_ang": [[0.0, 12.271, 0.0], [-10.627, 6.135, 0.0], [0.0, 0.0, 14.181]]}, "structure": {"method": "r²SCAN+rVV10 in VASP 6.6.1 (our patched build), on a k-mesh of 3×3×3, through Γ, with our own optimiser. PBEsol first relaxed 6 starts with no symmetry in a cell of 72 atoms: the dopant on its site, with its neighbours moved out or in, with a bond broken in either of two ways, and shaken. r²SCAN+rVV10 then relaxed the lowest few there, each with the symmetry that it nearly had, and the best once more with no symmetry and a bond stretched. A form with less symmetry is taken only if it's lower by about 0.03 eV. In r²SCAN+rVV10, a dopant whose valence differs from the replaced atom's began with a moment, and unless one is given lost it, or was lower without it. A hybrid's own relaxation, which wasn't run, might trap a carrier that this leaves free.", "known_error": "The search can miss a lower form for a dopant with two or more spare electrons. ", "site": "Mo site, beside 6 Te", "point_group": "mm2", "keeps_the_site's_symmetry": false, "dopant's_move_ang": 0.36, "bonds_ang": ["Te 2.603", "Te 2.603", "Te 2.714", "Te 2.714", "Te 2.714", "Te 2.714"], "the_replaced_atom's_bonds_ang": ["Te 2.722", "Te 2.722", "Te 2.722", "Te 2.722", "Te 2.722", "Te 2.722"], "atoms_near_the_dopant_ang": ["Os 0.000 0.000 0.000", "Te -1.564 -0.903 -1.874", "Te -1.564 -0.903 1.874", "Te 0.370 2.120 1.654", "Te 0.370 2.120 -1.654", "Te 2.021 -0.740 1.654", "Te 2.021 -0.740 -1.654", "Mo -1.489 -2.862 0.000", "Mo -3.224 0.141 0.000", "Mo -1.485 3.248 0.000", "Mo 2.070 -2.910 0.000", "Mo 3.995 0.267 0.000", "Mo 2.228 3.326 0.000"], "other_forms": [{"energy_over_it_eV": 0.31, "site": "Mo site, beside 6 Te", "point_group": "-6m2", "keeps_the_site's_symmetry": true, "dopant's_move_ang": 0.0, "bonds_ang": ["Te 2.672", "Te 2.672", "Te 2.672", "Te 2.672", "Te 2.672", "Te 2.672"], "moment_bohr_magnetons": 1.81}]}, "lattice_strain": {"method": "r²SCAN+rVV10 in VASP 6.6.1 (our patched build): the doped cell's stress, less the undoped cell's and corrected for the plane waves' cutoff and the forces left on its atoms, over the host's stiffness. This is the strain that would free the cell, to first order, averaged over the dopant's orientations. It includes the free carriers' own effect. The bands below are at the undoped lattice, and the gap's further change is the undoped host's under this strain, in r²SCAN+rVV10.", "known_error": "Against measured lattices, for 17 dopants in Si, Ge, diamond, GaAs, GaSb and two oxides, the median error in the strain over the dopants' density was 0.25 Å³, or 9%, with every sign right, which passed our check. In those oxides, Nb's in SrTiO₃ was 1% too large, and Sn's in In₂O₃ 37% too small. It has no layered host.", "mean_linear_strain_percent": 0.035, "by_axis_percent": {"across c": 0.101, "along c": -0.096}, "linear_strain_over_the_dopants'_density_ang3": 0.65, "gap's_further_change_eV": -0.008}, "bands": {"method": "Each method is a self-consistent run in VASP 6.6.1 (our patched build) on the structure above, with a Gaussian smearing of 0.08 eV and no spin–orbit coupling. Our own script unfolds its orbitals by projecting them on the host's Bloch states. A doped cell's band edge is where most of the weight of the host's edge state has gone, so the dopant's own states may lie in the gap beyond it. Where the dopant splits degenerate states, an edge or valley is the mean of those that fold onto one k-point of the cell. Changes are from the same cell with no dopant, and an edge's own shift is against the mean potential at the cores of the host's atoms beyond the dopant's neighbours. A share on an atom is that of the weight within all the atoms' spheres. Carriers count as free where over half of their orbital (or 35%, if that gives a whole number of them) lies on the host's few states nearest the edge, or nearly all on its nearest dozen, and the edge itself holds some. Two filled orbitals that share one such state evenly count as one. The plane waves reach 330 eV, with the PAW files Mo_sv, Os_pv and Te_GW. The array folds host states near the conduction edge onto each other, and the dopant's self-consistent potential mixes them. The scattering potential is the root-mean-square matrix element between those that first become nearly level, about 0.02 eV from the edge and 0.59 Å⁻¹ apart, times the cell's volume. Where a second band is nearly level at the same wavevector, the mean includes the element with it too, which may be zero by symmetry. In the Born approximation the rate of scattering between them goes as its square. It isn't a mobility, and says nothing of scattering between other states. It's left out where the dopant mixes them strongly with further levels. Levels are from the doped cell's valence edge, and their ranges are over the k-points that were run. The dopant's own are the states with over a quarter of their weight on it, within the energies that were looked at.", "known_error": "Which of a dopant's carriers are bound, and its own levels, weren't checked against measurements, and one dopant in a cell can't be a mixture of charge states. Mo on 6.25% of In₂O₃'s In sites has no free electrons here in HSE06, though measured Mo-doped films have 2 to 5×10²⁰ cm⁻³. In our tests on F in ZnO and Al in Si, a cutoff of 620 eV with finer grids moved the meta-GGAs' change of gap, Fermi level and mass by at most 1%. For Al in 54 atoms of Si, a finer k-mesh moved HSE06's by 3%, 1% and under 1%. The array's shape matters. For 147 dopants in two shapes of cell, scaled to one concentration, r²SCAN's change of gap differed by a median of 0.012 eV (28% of it), and for one in ten by over 0.04 eV, or more than its own size. ", "HSE06, a screened hybrid": {"k_mesh": "2×2×2, shifted off Γ", "spin": "It was run without spin.", "outcome": "It gives no free carriers.", "undoped_gap_eV": 1.18, "conduction_edge": {"weight_kept_percent": 77, "on_the_dopant_percent": 4.9, "split_between": [{"shift_eV": -0.054, "weight_percent": 21}, {"shift_eV": 0.024, "weight_percent": 56}, {"shift_eV": 0.213, "weight_percent": 14}]}, "valence_edge": {"shift_eV": -0.065, "weight_kept_percent": 86, "on_the_dopant_percent": 2.6, "split_between": [{"shift_eV": -0.064, "weight_percent": 85}, {"shift_eV": 0.138, "weight_percent": 10}]}, "gap_between_the_cell's_filled_and_empty_bands_at_the_k_points_run_eV": 0.817, "next_valleys": [{"band": "conduction", "at": "K", "from_the_edge_when_undoped_eV": 0.176, "change_eV": -0.026}, {"band": "valence", "at": "K", "from_the_edge_when_undoped_eV": 0.052, "change_eV": -0.001}], "scattering_potential_for_electrons_eV_ang3": 65.0, "impurity_bands_in_the_gap": [{"mean_eV": 0.3, "range_eV": [0.2, 0.38], "filled_percent": 100, "on_the_dopant_percent": 12, "on_its_neighbours_percent": 8, "can_hold_electrons": 2}], "energies_looked_at_eV": [-1.2, 2.2], "notes": ["The cell's own gap is narrower than that between these edges, since other states lie between them."]}, "r²SCAN, a meta-GGA": {"k_mesh": "5×5×5, through Γ", "spin": "It was run without spin.", "outcome": "It gives no free carriers.", "undoped_gap_eV": 0.878, "conduction_edge": {"weight_kept_percent": 73, "on_the_dopant_percent": 4.2, "split_between": [{"shift_eV": -0.077, "weight_percent": 11}, {"shift_eV": 0.012, "weight_percent": 63}, {"shift_eV": 0.177, "weight_percent": 15}]}, "valence_edge": {"shift_eV": -0.052, "weight_kept_percent": 90, "on_the_dopant_percent": 3.4}, "gap_between_the_cell's_filled_and_empty_bands_at_the_k_points_run_eV": 0.415, "next_valleys": [{"band": "conduction", "at": "K", "from_the_edge_when_undoped_eV": 0.139, "change_eV": -0.024}, {"band": "valence", "at": "K", "from_the_edge_when_undoped_eV": 0.071, "change_eV": -0.006}], "impurity_bands_in_the_gap": [{"mean_eV": 0.37, "range_eV": [0.26, 0.44], "filled_percent": 100, "on_the_dopant_percent": 16, "on_its_neighbours_percent": 8, "can_hold_electrons": 2}], "energies_looked_at_eV": [-1.2, 1.8], "notes": ["The cell's own gap is narrower than that between these edges, since other states lie between them."]}, "TASK, a meta-GGA made for band gaps": {"k_mesh": "5×5×5, through Γ", "spin": "It was run without spin.", "outcome": "It gives no free carriers.", "undoped_gap_eV": 1.085, "gap_change_eV": 0.036, "conduction_edge": {"shift_eV": -0.018, "weight_kept_percent": 50, "on_the_dopant_percent": 2.5, "split_between": [{"shift_eV": -0.044, "weight_percent": 29}, {"shift_eV": 0.013, "weight_percent": 21}, {"shift_eV": 0.078, "weight_percent": 10}, {"shift_eV": 0.127, "weight_percent": 24}]}, "valence_edge": {"shift_eV": -0.054, "weight_kept_percent": 91, "on_the_dopant_percent": 3.1}, "gap_between_the_cell's_filled_and_empty_bands_at_the_k_points_run_eV": 0.518, "next_valleys": [{"band": "conduction", "at": "K", "from_the_edge_when_undoped_eV": 0.027, "change_eV": -0.003}, {"band": "valence", "at": "K", "from_the_edge_when_undoped_eV": 0.038, "change_eV": -0.002}], "impurity_bands_in_the_gap": [{"mean_eV": 0.42, "range_eV": [0.3, 0.49], "filled_percent": 100, "on_the_dopant_percent": 16, "on_its_neighbours_percent": 8, "can_hold_electrons": 2}], "energies_looked_at_eV": [-1.2, 2.0], "notes": ["The cell's own gap is narrower than that between these edges, since other states lie between them."]}, "LAK, a meta-GGA made for gaps and bonding": {"k_mesh": "5×5×5, through Γ", "spin": "It was run without spin.", "outcome": "It gives no free carriers.", "undoped_gap_eV": 0.942, "conduction_edge": {"weight_kept_percent": 76, "on_the_dopant_percent": 4.6, "split_between": [{"shift_eV": -0.065, "weight_percent": 13}, {"shift_eV": 0.016, "weight_percent": 64}, {"shift_eV": 0.194, "weight_percent": 13}]}, "valence_edge": {"shift_eV": -0.054, "weight_kept_percent": 91, "on_the_dopant_percent": 2.7}, "gap_between_the_cell's_filled_and_empty_bands_at_the_k_points_run_eV": 0.493, "next_valleys": [{"band": "conduction", "at": "K", "from_the_edge_when_undoped_eV": 0.172, "change_eV": -0.031}, {"band": "valence", "at": "K", "from_the_edge_when_undoped_eV": 0.025, "change_eV": -0.002}], "impurity_bands_in_the_gap": [{"mean_eV": 0.37, "range_eV": [0.26, 0.44], "filled_percent": 100, "on_the_dopant_percent": 15, "on_its_neighbours_percent": 8, "can_hold_electrons": 2}], "energies_looked_at_eV": [-1.2, 1.9], "notes": ["The cell's own gap is narrower than that between these edges, since other states lie between them."]}}, "run_times": ["PBEsol relaxation of a doped cell in VASP, 6 runs (72 atoms): 1,009 to 3,385 s each on 16 vCPUs (AMD EPYC).", "r²SCAN+rVV10 relaxation of a doped cell in VASP, 4 runs (72 atoms): 1,611 to 3,037 s each on 32 vCPUs (AMD EPYC, Intel Xeon).", "r²SCAN bands of the doped cell in VASP (72 atoms): 1,954 s on 32 vCPUs (AMD EPYC).", "r²SCAN+rVV10 stress of the doped cell in VASP (72 atoms): 3,635 s on 32 vCPUs (AMD EPYC).", "r²SCAN+rVV10 stress of the undoped cell in VASP (72 atoms): 1,830 s on 32 vCPUs (AMD EPYC).", "r²SCAN bands of the undoped cell in VASP (72 atoms): 1,445 s on 32 vCPUs (Intel Xeon).", "TASK bands of the doped cell in VASP (72 atoms): 2,280 s on 32 vCPUs (AMD EPYC).", "TASK bands of the undoped cell in VASP (72 atoms): 1,427 s on 32 vCPUs (Intel Xeon).", "LAK bands of the doped cell in VASP (72 atoms): 1,802 s on 32 vCPUs (AMD EPYC).", "LAK bands of the undoped cell in VASP (72 atoms): 1,789 s on 32 vCPUs (AMD EPYC).", "HSE06 bands of the doped cell in VASP (72 atoms): 7,824 s on 32 vCPUs (Intel Xeon).", "HSE06 bands of the undoped cell in VASP (72 atoms): 11,011 s on 32 vCPUs (AMD EPYC)."]}